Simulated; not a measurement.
{"formula": "Ca2Au3Zn2", "space_group": "C2/m", "property": "Bader charges", "method": {"name": "r²SCAN, with Bader's analysis of the density", "program": "our DFT code", "known_error": "In our tests on over 100 crystals, our DFT code's and VASP's mean charges of an element differed by 0.01 e in the median, and by about 0.3 e at most, in perchlorates, where our DFT code's match a calculation with all the electrons."}, "notes": ["Sites are numbered by element in the order of the structure's list, and are given only where an element's atoms differ by 0.05 e or more.", "A Bader charge is not an oxidation state: in a salt it's usually smaller, and in an alloy it also counts how the atoms share the space.", "Our own script averages the atoms' charges, and gives any maximum of the density on a bond between two like atoms of a non-metal or metalloid to those atoms.", "Electrons between the atoms, as in an electride, count as an atom's unless the density has a maximum there.", "The values leave out spin–orbit coupling."], "structure": {"cell": {"a": 10.032, "b": 4.537, "c": 6.579, "beta": 106.3}, "sites": [["Ca", "4i", 0.3594, 0, 0.2147], ["Au", "2a", 0, 0, 0], ["Au", "4i", 0.3345, 0, 0.7372], ["Zn", "4i", 0.1028, 0, 0.4199]], "relaxed_in": "r²SCAN", "starting_structure": "a calculated one from the Alexandria database"}, "values": {"mean_charges_e": {"Ca": 1.43, "Au": -1.01, "Zn": 0.08}, "charges_of_unlike_sites_e": {"Au1": -0.85, "Au2": -1.08}, "mean_basin_volumes_Å3": {"Ca": 13.7, "Au": 27.6, "Zn": 16.8}}, "ground_state": {"method": "r²SCAN", "program": "our DFT code", "energy_above_hull_meV_per_atom": 37, "magnetic_order": "none"}, "run_times": {"this_property": ["Our DFT code, r²SCAN single point with Bader charges (7 atoms, 648 k-points): 11 s on 16 vCPUs (AMD EPYC)."]}}